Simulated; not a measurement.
{"formula": "Sc4IrBi", "space_group": "P2_1/m", "property": "Bader charges", "method": {"name": "r²SCAN, with Bader's analysis of the density", "program": "our DFT code", "known_error": "In our tests on over 100 crystals, our DFT code's and VASP's mean charges of an element differed by 0.01 e in the median, and by about 0.3 e at most, in perchlorates, where our DFT code's match a calculation with all the electrons."}, "notes": ["Sites are numbered by element in the order of the structure's list, and are given only where an element's atoms differ by 0.05 e or more.", "A Bader charge is not an oxidation state: in a salt it's usually smaller, and in an alloy it also counts how the atoms share the space.", "Our own script averages the atoms' charges, and gives any maximum of the density on a bond between two like atoms of a non-metal or metalloid to those atoms.", "Electrons between the atoms, as in an electride, count as an atom's unless the density has a maximum there.", "The values leave out spin–orbit coupling."], "caution": "The crystal's structure or ground state is in some doubt; see the notes after the results.", "structure": {"cell": {"a": 5.449, "b": 6.091, "c": 8.132, "beta": 99.04}, "sites": [["Sc", "2e", 0.139, 0.25, 0.0504], ["Sc", "2e", 0.803, 0.25, 0.6695], ["Sc", "4f", 0.3292, 0.5067, 0.7551], ["Ir", "2e", 0.6413, 0.25, 0.9638], ["Bi", "2e", 0.2296, 0.25, 0.4251]], "relaxed_in": "r²SCAN", "starting_structure": "a calculated one from the Alexandria database"}, "values": {"mean_charges_e": {"Sc": 1.22, "Ir": -2.97, "Bi": -1.91}, "charges_of_unlike_sites_e": {"Sc1": 1.5, "Sc2": 1.03, "Sc3": 1.18}, "mean_basin_volumes_Å3": {"Sc": 14.3, "Ir": 34.7, "Bi": 41.4}}, "ground_state": {"method": "r²SCAN", "program": "our DFT code", "energy_above_hull_meV_per_atom": 83, "magnetic_order": "ferromagnetic", "kind_of_order_is_decided_in_this_method": false}, "notes_on_the_results": {"notes": ["The remaining notes are on the crystal's structure and ground state.", "The magnetic order is undecided, since the lowest states are too close to rank with confidence. DFT often gives a metal weak moments that the real one lacks, so this one's may not be real."]}, "run_times": {"this_property": ["Our DFT code, r²SCAN single point with Bader charges (12 atoms, 336 k-points, spin-polarised): 58 s on 16 vCPUs (AMD EPYC)."]}}